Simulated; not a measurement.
{"film": "RuAl", "face": "RuAl(100)", "precursor": "Ru(C6H6)(chd)", "co_reactants": ["Al(N(CH3)2)3", "H2"], "abbreviations": {"chd": "1,3-cyclohexadiene, C6H8", "C6H6": "benzene, C6H6"}, "about": "A calculated cycle of thermal atomic layer deposition (ALD), in growth on one face of the film itself, so it says nothing of nucleation on another material. Its values are calculated, and use a measurement only where they say so. The precursor and the process may never have been tried, and volatility wasn't calculated. * marks an adsorbed species, (g) a gas and (s) a solid. Formulas show which atoms are joined, and no multiple bonds.", "caveat": "In rev-vdW-DF2's tests of this slab with Cl, CO and an adatom, a finer k-mesh than the energies' moved an energy of adsorption by up to 0.02 eV (0.9%), a wider cell (where the site was the same) by 0.02 eV (0.9%), and more held layers by 0.02 eV (1.2%), where the percentages are of those energies' mean size.", "series": ["Thermal ALD on RuAl(100) with Al(N(CH3)2)3 and then H2, in which the metal's precursor changes", "Thermal ALD on RuAl(100) from Ru(C6H6)(chd), in which the co-reactant changes", "Thermal ALD from Ru(C6H6)(chd) and Al(N(CH3)2)3 and then H2, in which the film or its face changes"], "conditions": "Ru(C6H6)(chd) at 10 Pa for 2 s, then Al(N(CH3)2)3 at 100 Pa for 10 s, then H2 at 100 Pa for 10 s, each followed by 5 s in vacuum. Single Al(N(CH3)2)3 units are in equilibrium with larger molecules, which are taken to land as such units with no barrier.", "method": {"slab": "The slab was cut from the crystal at rev-vdW-DF2's lattice (a = 2.993 Å), and is 8.8 Å thick, with its lowest 57% of atoms held and Al outermost. In rev-vdW-DF2 it had the lowest surface energy of 8 endings of 5 low-index faces that aren't polar, each in its smallest cell, at chemical potentials midway between those of the film's equilibria with its two neighbouring solids.", "dft": "Plane-wave PAW DFT in our DFT code. Each adsorbed fragment and each step was calculated alone on a slab about 11 to 14 Å wide. Learned potentials proposed poses and paths, and rev-vdW-DF2 gave the structures and the adsorbates' harmonic vibrations. r²SCAN+rVV10, optB88-vdW and RPBE are single points on those. optB88-vdW is close kin to rev-vdW-DF2, so their agreement shows little. RPBE has no dispersion, and can leave a molecule unbound on those structures, which acts as a false barrier to its landing, so its kinetics means little for bulky precursors.", "network": "The steps were listed by rule: the loss of each ligand, the scissions of small fragments, chosen transfers of H and of ligands, and the ways to volatile products. A step outside that list may be faster. A metal complex or silane that any of our cycles doses is taken only in the pose in which it lands, even where a step makes it on the face. Some have a form that is lower by 0.2 to about 2 eV, so such a step can be far too slow. A larger ligand breaks down only by the one or two routes that a rough search with the learned potential PET-MAD found easiest, and takes H in one order. That choice matters: for one Ru precursor, adding other cycles' carbon fragments cut the growth 7 to 600 times, and the precursor's own deposition thousands of times. The co-reactant by itself runs on all this cycle's steps, which depend on the precursor's ligands, so its own deposit, and whether growth counts as self-limited, can differ greatly between cycles on one face.", "rates": "Harmonic transition-state theory, on the adsorbates' own modes less a saddle's lowest, with those under 50 cm⁻¹ raised to that, and ideal gases with their full entropy. There's no tunnelling, and equivalent paths count once. Diffusion and a molecule's landing in its adsorbed state are assumed to have no barrier. An atom joins or leaves a solid, with no barrier, as a bare adatom. On a flat face a lone one usually lies well above the solid, so the last ligand may leave more easily at a real step or island. A metal atom can also do so with one of the face's O, as at a kink, and in a further run with one halogen. Either can give etching, which may or may not be real. Where DFT's layers of a compound film's own elements, or of Al or Zn, gather into islands, atoms also pass straight between those and the solids, which can speed etching as well as growth, though a step's values are a lone adatom's. Other atoms first have to leave theirs.", "simulation": "Our own mean-field rate equations, with 15 sites a nm² and nothing fitted to measurements, ran from the clean face for up to 100 cycles. Residues can go on building up for thousands, so even a growth that isn't marked as still changing may later fall, or stop. By-products never return, one with a metal, Si or B but no C or H leaves no faster than its vapour pressure in that functional allows (where it isn't also a reactant, and the calculated solids and 100 Pa of O2 can make it up; RPBE's is often many powers of ten above the others', and can give false etching), and the face keeps its structure. In a cycle, residues stay on top and block the face, and a solid that their chemical potentials favour is only noted. The precursor was also run by itself, on the steps that all its cycles on this face share, and once more with its metal's carbides, nitrides, oxides and phosphides free to grow and one atomic layer of the film within reach. Any carbon of its own can also become graphite, with no barrier, in a third such run, and in no other. In those three its own O, and its N except on a nitride, are crowded as its other fragments are. No other solid has a surface of its own, so the model can miss the growth of an oxide that ends a real window. The cycles ended sooner only where they repeated exactly, or were very slow to integrate. Any others are marked as still changing if their deposit varied by over 5% plus 0.005 atoms a nm² in the last 30, unless they swing. A swing's mean can depend on the time steps. The metal and each calculated compound of the film's two elements can grow, with no barrier to nucleation or to mixing, though a bare metal atom reaches a compound only through its pure solid, and one atomic layer of the earlier film can react in each cycle, or in the whole of a reactant's run by itself. Many windows rest on that depth. Bare foreign adatoms that are under 1e-20 a site name no solid, unless the face also holds islands of them, or bare carbon chains.", "crowding": "A fragment's binding weakens as in DFT's layers of it, or of one with the same two or more atoms other than H, and steeply beyond the densest, which a small cell can make too sharp for a large ligand. Any other, and NH3, is raised by the layer's spreading pressure times its van der Waals footprint, and if it's volatile by at most its binding. Any attraction in DFT's layers is left out, unless single atoms gather into islands. A gas with a calculated vapour pressure counts as volatile above 1e-4 Pa, a sharp switch that can itself start or stop the growth. Only this cycle's own layers lend their curves, so another cycle on this face may crowd the same fragment differently. A molecule that may lie on top of the layer takes almost no room, so one that evaporates slowly can pile up past a layer. A metal complex's saddle is raised as its reactants are, and any other by the mean of its two sides. There are no hydrogen bonds between unlike species, so NH3 and H2O are hindered too much. In 5678 of our rev-vdW-DF2 calculations of a fragment or a saddle in a layer of another, made after this rule was chosen, the mean rise was 0.52 eV, and 0.80 eV by this rule, whose mean error was 0.50 eV (77% of the rises' mean size). 40% of those layers were of O, CO, Cl or F, and 75% on pure metals. A full layer can jam, since a step's products need their whole size in it, which can give a false lack of growth. Growth can be very sensitive to those sizes: making one residue 7% smaller cut one cycle's a hundredfold, and giving fragments that differ only in H their own sizes, in place of one, moved some onsets by over 200 K, in several functionals alike. The model also assumes that H crowds only H, that bare metal atoms crowd only each other, that a co-reactant's own O, N, halogen, Si, B, Al or Zn species crowd only each other (but for O beside a halide or oxide precursor), and that all the rest crowd each other. In DFT's layers those groups do crowd each other. The assumption stands in for a real layer's defects and for reactions on top of it, so the groups' amounts can add up to more than a real face holds. One further run has a single group. Where a layer was calculated in two cells, and its lone fragment binds more strongly in the wider one than in the narrower, that gain is left out, as is any smaller repulsion."}, "checks_against_measurements": ["This model missed our pass mark against published processes (70% of each outcome right, and temperatures within 50 K, better than guessing their median and 75% in order). So did an earlier version, whose cases guided its changes. It ran at its own doses, on flat faces, and is fitted to no case, but wasn't built blind to any. Growth counted, self-limited or not, at any temperature that the paper tried, unless one foreign solid stayed favoured. The figures are rev-vdW-DF2's. Its new cases are too few for a pass. Of 6 processes that grew the metal, it grew it in 3, but all of those are just old cases with one more dose. In 6 that grew an oxide or a nitride, it grew no metal, but nothing else either. For 7 precursors, its temperatures of decomposition were a mean 219 K from the published ones (42% of the absolute temperature; +162 K with its sign), or 120 K (23%; +40 K) if their carbon can become graphite, against 85 K for guessing their median. Many of the published ones are only upper bounds, and one is disputed. On the old cases, which are no test of the changes, it grew the metal in 19 of the 24 that did (RPBE in 4, and rev-vdW-DF2 in 2 if every adsorbate crowds every other), and wrongly in 3 of the 11 that didn't. It was off by 78 K (16%; +58 K) in 18 lowest reported temperatures of growth, against 47 K for guessing, and by 267 K (50%; +255 K) in 8 of decomposition, or 126 K (24%; +37 K) with graphite, against 86 K. Temperatures outside 50 to 650 °C count as those ends, and without graphite 9 of the 15 precursors didn't decompose below 650 °C. Most of the processes that grew the metal burn the ligands of Ru, Rh or Ir, and none confirms the model's growth from a chloride, or of a silicide or an aluminide.", "Against the tabulated enthalpies of 26 whole reactions of 12 precursors (halides, carbonyls and RuO₄), for each molecule of precursor, the mean absolute error was 1.57 eV (47% of the mean size) in rev-vdW-DF2, 1.59 (47%) in r²SCAN+rVV10, 1.94 (57%) in optB88-vdW and 1.76 (52%) in RPBE. Every one was too far uphill in every method, so the methods' spread doesn't show this error. VASP repeated three of them in all but RPBE, and was a further 0.05 to 0.36 eV uphill (2% to 13% of the error). In rev-vdW-DF2, 93 differences between them of over 0.3 eV (5.1 on average) were 15% off, and 95% had the right sign. So rev-vdW-DF2 missed our pass mark (0.5 eV and 15%). For 3 that burn two precursors' ligands, the mean absolute error was 5.53 eV (8.9% of the mean size) in rev-vdW-DF2, 4.46 (7.1%) in r²SCAN+rVV10, 5.67 (9.1%) in optB88-vdW and 4.88 (7.8%) in RPBE. So rev-vdW-DF2 missed our pass mark (the same).", "Against 15 barriers of small molecules on Ru, Rh, Ir and NiAl, derived from measurements (three are those of functionals that match molecular beams, one of them RPBE), the mean absolute error was 0.41 eV (46% of the mean size) in rev-vdW-DF2, 0.50 (55%) in r²SCAN+rVV10, 0.35 (39%) in optB88-vdW and 0.16 (18%) in RPBE. On average rev-vdW-DF2 put the 7 from the gas 0.56 eV (77%) too low, the 5 splittings on the surface 0.29 eV (31%) too low and the 3 recombinations 0.28 eV (22%) too high. In rev-vdW-DF2, 29 differences between them of over 0.2 eV (0.87 on average) were 58% off, and 86% had the right sign. So rev-vdW-DF2 missed our pass mark (0.2 eV and 25%, with differences under 50% off and 85% right in sign). RPBE met it. Trends between faces are barely tested. No measured case had a halogen, a precursor or a large ligand, or was on Mo or a silicide.", "Against 9 binding energies of H, O and small molecules on Ru, Rh and Ir, derived from measurements, the mean absolute error was 0.33 eV (29% of the mean size) in rev-vdW-DF2, 0.49 (43%) in r²SCAN+rVV10, 0.33 (29%) in optB88-vdW and 0.29 (25%) in RPBE. In rev-vdW-DF2, all of them were too strong. RPBE's error is mostly that of NH₃ and two alkanes, which it binds too weakly or not at all. In rev-vdW-DF2, 7 differences between them of over 0.2 eV (0.61 on average) were 25% off, and 100% had the right sign. So rev-vdW-DF2 missed our pass mark (0.2 eV and 25%, with differences under 50% off and 85% right in sign). Trends between faces are barely tested. No measured case had a halogen, a precursor or a large ligand, or was on Mo or a compound."], "this_network": {"fragments": 83, "steps": {"with a saddle": 110, "with no saddle on their lowest proposed path": 2, "with an estimated top": 5}, "layers": 16}, "how_steps_are_given": "Each functional's list is the reaction energy and the barrier (electronic, in eV), and log10 of the rate constant per second at 200, 300 and 400 °C. All are for the bare face, and count from reactants that lie apart, so crowding changes them. A rate is the constant times each reactant's coverage, and a landing's is for one site at its dose's pressure. The bonds and the prefactor are rev-vdW-DF2's, and the prefactor goes with the electronic barrier at 300 °C. The lists of fastest steps rank only scissions, chosen transfers and desorption, and not additions or most other reverse steps, which may be faster.", "cycle": {"simulation": "rev-vdW-DF2's at 375 °C", "outcome": "the cycles deposit an excess of the co-reactant's metal, off the film's composition, with solid C favoured; the co-reactant by itself, from the clean face, goes on depositing its own metal", "its last cycle's balance for each Ru atom, to two figures, without traces but with side reactions, which an endless supply of gas can make huge": "Ru(C6H6)(chd)(g) + 420000 [Al(N(CH3)2)3]2(g) + 100000 Al(N(CH3)2)3(g) → 0.11 Ru4Al13(s) + 0.57 RuAl6(s) + 13000 Al(s) + 900000 AlH(N(CH3)2)2(g) + 22000 AlH2(N(CH3)2)(g) + 3.4 AlH3(g) + 0.81 chd(g) + 9.3 C6H6(g) + 19000 HN(CH3)2(g) + 970000 CH3NCH2(g) + 410 C2H4(g) + 26 CH3NH2(g) + 1300 CH2NH(g) + 72 C2H2(g) + 0.8 HCN(g) + 610 H2(g) + 140 CH3(g) + 140 CH4(g) + 0.41 NH3(g)", "route": "One closed route along that cycle's net flows, for one unit of RuAl6. Others run beside it, so its net reaction needn't be the balance. On balance this route takes up no H2.", "net": {"reaction": "Ru(C6H6)(chd)(g) + 3 [Al(N(CH3)2)3]2(g) → RuAl6(s) + chd(g) + C6H6(g) + 17/2 HN(CH3)2(g) + 19/2 CH3NCH2(g) + 1/2 H2(g)", "electronic energy, and free energy at 200, 300 and 400 °C with each gas at 1 bar, in eV": {"rev-vdW-DF2": [18.37, 3.78, 1.0, -1.76], "r²SCAN+rVV10": [20.0, 5.41, 2.63, -0.14], "optB88-vdW": [19.98, 5.39, 2.61, -0.15], "RPBE": [10.69, -3.9, -6.68, -9.44]}, "agreement": "The functionals disagree on the sign at 300 °C, where they differ by up to 9.31 eV, or 288% of its mean size.", "by_other_methods": {"about": "Enthalpy at 298 K, partly from measurement. The gases and the solid's free atoms are in each method, in Gaussians, with rev-vdW-DF2's vibrations. The atoms condense by their elements' measured enthalpies of sublimation (CRC Handbook, 2000), and a compound forms from its elements in rev-vdW-DF2. It has no spin–orbit coupling, whose lowering of a heavy atom would put deposition further downhill. No rate or simulation uses it. Against the tabulated enthalpies of 12 reductions of gaseous halides and oxides by H₂, the mean absolute error was 0.46 eV (20% of the mean size) in ωB97M-V, 0.55 (23%) in ωB97M(2) and 0.35 (15%) in CCSD(T). So ωB97M-V missed our pass mark (0.5 eV and 15%). On the 26 reactions by which the slabs' methods were checked, the mean absolute error was 0.72 eV (21% of the mean size) in ωB97M-V, 0.85 (25%) in ωB97M(2) and 0.32 (9.4%) in CCSD(T). On the 3 that burn ligands, the mean absolute error was 1.68 eV (2.7% of the mean size) in ωB97M-V, 1.68 (2.7%) in ωB97M(2) and 0.32 (2.1%) in CCSD(T) (on the 1 that gave a value). No scored case had Rh or Ir.", "enthalpy_at_25_°C_eV": {"ωB97M-V": 19.34, "ωB97M(2)": 19.89}}}, "doses": [{"dose": "Ru(C6H6)(chd)", "sum": "Ru(C6H6)(chd)(g) → Ru(cyclo[CH2CHCHCHCHCH])* + C6H6(g) + 1/2 H2(g)", "steps": [{"step": "Ru(C6H6)(chd)(g) → Ru(C6H6)(chd)*", "rev-vdW-DF2": [-0.63, 0.0, 3.7, 3.7, 3.6], "r²SCAN+rVV10": [-0.68, 0.0, 3.7, 3.7, 3.6], "optB88-vdW": [-0.75, 0.0, 3.7, 3.7, 3.6], "RPBE": [0.21, 0.21, -3.5, -2.8, -2.4]}, {"step": "Ru(C6H6)(chd)* → Ru(cyclo[CCHCHCHCHCH])(chd)* + H*", "rev-vdW-DF2": [-2.05, 0.66, 6.7, 7.6, 8.3], "r²SCAN+rVV10": [-1.82, 0.87, 4.5, 5.8, 6.7], "optB88-vdW": [-2.16, 0.67, 6.6, 7.5, 8.2], "RPBE": [-1.28, 1.1, 3.0, 4.4], "bonds_at_the_saddle": "C–H 1.52 Å", "log10_prefactor": 13.4}, {"step": "Ru(cyclo[CCHCHCHCHCH])(chd)* → Ru(chd)* + cyclo[CCHCHCHCHCH]*", "rev-vdW-DF2": [0.25, 0.87, 4.0, 5.5, 6.6], "r²SCAN+rVV10": [0.34, 1.04, 2.3, 4.1, 5.4], "optB88-vdW": [0.17, 0.87, 4.1, 5.6, 6.7], "RPBE": [-0.4, 0.93, 3.5, 5.1, 6.2], "bonds_at_the_saddle": "Ru–C 3.34 Å", "log10_prefactor": 13.2}, {"step": "Ru(chd)* → Ru(cyclo[CH2CHCHCHCHCH])* + H*", "rev-vdW-DF2": [0.25, 0.57, 8.1, 9.0, 9.6], "r²SCAN+rVV10": [0.45, 0.59, 7.9, 8.8, 9.5], "optB88-vdW": [0.2, 0.63, 7.4, 8.4, 9.1], "RPBE": [0.24, 0.54, 8.4, 9.3, 9.8], "bonds_at_the_saddle": "C–H 1.45 Å", "log10_prefactor": 14.0}, {"step": "cyclo[CCHCHCHCHCH]* + H* → C6H6*", "rev-vdW-DF2": [-0.67, 1.22, 0.4, 2.6, 4.1], "r²SCAN+rVV10": [-0.73, 1.05, 2.1, 4.0, 5.4], "optB88-vdW": [-0.53, 1.38, -1.4, 1.1, 2.9], "RPBE": [-0.16, 1.38, -1.4, 1.1, 2.9], "bonds_at_the_saddle": "C–H 1.43 Å", "log10_prefactor": 13.3}, {"step": "C6H6* → C6H6(g)", "rev-vdW-DF2": [1.11, 1.11, 5.1, 7.1, 8.5], "r²SCAN+rVV10": [1.0, 1.0, 6.4, 8.2, 9.4], "optB88-vdW": [1.15, 1.15, 4.8, 6.8, 8.3], "RPBE": [0.08, 0.08, 13.0, 13.1, 13.1], "log10_prefactor": 16.9}, {"step": "2 H* → H2*", "times": "1/2", "rev-vdW-DF2": [0.34, 1.19, 0.7, 2.8, 4.3], "r²SCAN+rVV10": [0.15, 1.0, 2.8, 4.5, 5.8], "optB88-vdW": [0.44, 1.35, -1.0, 1.4, 3.2], "RPBE": [0.33, 1.31, -0.6, 1.8, 3.5], "bonds_at_the_saddle": "H–H 1.11 Å", "log10_prefactor": 13.3}, {"step": "H2* → H2(g)", "times": "1/2", "rev-vdW-DF2": [0.05, 0.05, 11.7, 11.7, 11.6], "r²SCAN+rVV10": [0.04, 0.04, 11.8, 11.7, 11.6], "optB88-vdW": [0.06, 0.06, 11.6, 11.6, 11.5], "RPBE": [-0.01, 0.0, 12.3, 12.1, 12.0], "log10_prefactor": 12.1}]}, {"dose": "Al(N(CH3)2)3", "sum": "3 [Al(N(CH3)2)3]2(g) + Ru(cyclo[CH2CHCHCHCHCH])* → RuAl6(s) + chd(g) + 17/2 HN(CH3)2(g) + 19/2 CH3NCH2(g)", "steps": [{"step": "[Al(N(CH3)2)3]2(g) → 2 Al(N(CH3)2)3*", "times": "3", "rev-vdW-DF2": [-4.02, 0.0, 4.7, 4.6, 4.3], "r²SCAN+rVV10": [-4.12, 0.0, 4.7, 4.6, 4.5], "optB88-vdW": [-4.07, 0.0, 4.7, 4.6, 4.5], "RPBE": [-1.45, 0.0, -0.3, -1.7, -2.7]}, {"step": "Al(N(CH3)2)3* → Al(N(CH3)2)2* + N(CH3)2*", "times": "6", "rev-vdW-DF2": [0.3, 0.8, 5.1, 6.5, 7.5], "r²SCAN+rVV10": [0.52, 0.93, 3.7, 5.4, 6.6], "optB88-vdW": [0.36, 0.78, 5.2, 6.6, 7.6], "RPBE": [0.12, 0.64, 6.7, 7.9, 8.7], "bonds_at_the_saddle": "Al–N 3.14 Å", "log10_prefactor": 13.5}, {"step": "Al(N(CH3)2)2* → Al(N(CH3)2)* + N(CH3)2*", "times": "6", "rev-vdW-DF2": [0.53, 0.94, 3.6, 5.3, 6.5], "r²SCAN+rVV10": [0.81, 1.16, 1.3, 3.4, 4.9], "optB88-vdW": [0.52, 0.92, 3.8, 5.5, 6.6], "RPBE": [0.42, 0.98, 3.2, 5.0, 6.2], "bonds_at_the_saddle": "Al–N 3.14 Å", "log10_prefactor": 13.6}, {"step": "Al(N(CH3)2)* → Al* + N(CH3)2*", "times": "6", "rev-vdW-DF2": [0.43, 0.9, 4.3, 5.9, 7.0], "r²SCAN+rVV10": [0.58, 1.13, 1.7, 3.8, 5.2], "optB88-vdW": [0.41, 0.83, 5.0, 6.5, 7.5], "RPBE": [0.29, 0.84, 4.9, 6.4, 7.4], "bonds_at_the_saddle": "Al–N 3.46 Å", "log10_prefactor": 13.7}, {"step": "N(CH3)2* → CH3NCH2* + H*", "times": "19/2", "rev-vdW-DF2": [0.45, 2.4, 4.3, 5.7], "r²SCAN+rVV10": [0.68, 1.28, 1.3, 3.5, 5.0], "optB88-vdW": [0.35, 1.17, 2.5, 4.5, 5.8], "RPBE": [0.45, 1.16, 2.6, 4.5, 5.9], "bonds_at_the_saddle": "C–H 1.85 Å", "log10_prefactor": 14.7}, {"step": "Ru(cyclo[CH2CHCHCHCHCH])* + H* → Ru(chd)*", "rev-vdW-DF2": [-0.25, 0.32, 9.1, 9.8, 10.2], "r²SCAN+rVV10": [-0.45, 0.14, 11.0, 11.3, 11.6], "optB88-vdW": [-0.2, 0.43, 7.9, 8.8, 9.4], "RPBE": [-0.24, 0.3, 9.3, 9.9, 10.4], "bonds_at_the_saddle": "C–H 1.45 Å", "log10_prefactor": 12.6}, {"step": "Ru(chd)* → Ru* + chd*", "note": "Its top isn't a converged saddle, but is held where a learned potential's was.", "rev-vdW-DF2": [0.91, 1.69, -4.6, -1.7, 0.4], "r²SCAN+rVV10": [1.27, 1.98, -7.7, -4.2, -1.7], "optB88-vdW": [0.73, 1.58, -3.4, -0.7, 1.3], "RPBE": [0.86, 1.76, -5.3, -2.2, -0.1], "log10_prefactor": 13.2}, {"step": "chd* → chd(g)", "rev-vdW-DF2": [1.75, 1.75, -0.1, 3.1, 5.3], "r²SCAN+rVV10": [1.69, 1.69, 0.6, 3.7, 5.8], "optB88-vdW": [1.82, 1.82, -0.8, 2.5, 4.8], "RPBE": [0.72, 0.72, 10.9, 12.2, 13.0], "log10_prefactor": 18.5}, {"step": "N(CH3)2* + H* → HN(CH3)2*", "times": "17/2", "rev-vdW-DF2": [0.11, 1.08, 2.7, 4.7, 6.1], "r²SCAN+rVV10": [-0.16, 0.91, 4.5, 6.2, 7.3], "optB88-vdW": [0.22, 1.23, 1.2, 3.4, 5.0], "RPBE": [0.08, 1.16, 1.9, 4.0, 5.5], "bonds_at_the_saddle": "N–H 1.48 Å", "log10_prefactor": 14.2}, {"step": "HN(CH3)2* → HN(CH3)2(g)", "times": "17/2", "rev-vdW-DF2": [1.14, 1.14, 5.8, 7.7, 9.0], "r²SCAN+rVV10": [1.22, 1.22, 5.0, 7.0, 8.4], "optB88-vdW": [5.4, 7.4, 8.7], "RPBE": [0.47, 0.47, 12.9, 13.1, 13.1], "log10_prefactor": 17.7}, {"step": "CH3NCH2* → CH3NCH2(g)", "times": "19/2", "rev-vdW-DF2": [1.63, 1.63, 1.0, 3.9, 5.9], "r²SCAN+rVV10": [1.56, 1.56, 1.7, 4.5, 6.4], "optB88-vdW": [1.72, 1.72, 0.0, 3.1, 5.2], "RPBE": [0.91, 0.91, 8.7, 10.2, 11.3], "log10_prefactor": 18.2}, {"step": "Ru* → Ru(s)", "reaction_energy_eV": {"rev-vdW-DF2": -1.54, "r²SCAN+rVV10": -1.83, "optB88-vdW": -1.37, "RPBE": -1.11}}, {"step": "4/13 Ru(s) + Al* → 1/13 Ru4Al13(s)", "times": "13/4", "reaction_energy_eV": {"rev-vdW-DF2": -1.43, "r²SCAN+rVV10": -1.78, "optB88-vdW": -1.38, "RPBE": -1.39}}, {"step": "1/11 Ru4Al13(s) + Al* → 4/11 RuAl6(s)", "times": "11/4", "reaction_energy_eV": {"rev-vdW-DF2": -0.8, "r²SCAN+rVV10": -1.06, "optB88-vdW": -0.71, "RPBE": -0.76}}]}]}, "competing_reactions": {"fastest_steps_of_each_reactant_and_ligand": {"Ru(C6H6)(chd)*": [{"step": "Ru(C6H6)(chd)* → Ru(C6H6)(chd)(g)", "rev-vdW-DF2": [0.63, 0.63, 11.2, 12.2, 12.8], "r²SCAN+rVV10": [0.68, 0.68, 10.7, 11.8, 12.5], "optB88-vdW": [0.75, 0.75, 9.9, 11.1, 12.0], "RPBE": [-0.21, 0.0, 13.0, 13.1, 13.1], "log10_prefactor": 17.7}, {"step": "Ru(C6H6)(chd)* → Ru(cyclo[CCHCHCHCHCH])(chd)* + H*", "values": "as above"}, {"step": "Ru(C6H6)(chd)* → Ru(cyclo[CH2CHCHCHCHCH])(C6H6)* + H*", "rev-vdW-DF2": [-1.12, 0.76, 5.3, 6.4, 7.2], "r²SCAN+rVV10": [-0.7, 0.98, 3.0, 4.5, 5.5], "optB88-vdW": [-1.29, 0.8, 4.9, 6.1, 6.9], "RPBE": [-0.47, 1.12, 1.4, 3.2, 4.5], "bonds_at_the_saddle": "C–H 1.58 Å", "log10_prefactor": 13.1}], "Al(N(CH3)2)3*": [{"step": "Al(N(CH3)2)3* → Al(N(CH3)2)2* + N(CH3)2*", "values": "as above"}, {"step": "Al(N(CH3)2)3* → Al(N(CH3)2)3(g)", "rev-vdW-DF2": [2.96, 2.96, -10.9, -5.5, -1.8], "r²SCAN+rVV10": [3.12, 3.12, -12.6, -6.9, -3.0], "optB88-vdW": [3.05, 3.05, -11.9, -6.4, -2.5], "RPBE": [1.15, 1.15, 8.4, 10.4, 11.7], "log10_prefactor": 20.5}], "H2*": [{"step": "H2* → H2(g)", "values": "as above"}, {"step": "H2* → 2 H*", "rev-vdW-DF2": [-0.34, 0.86, 1.5, 2.9, 3.9], "r²SCAN+rVV10": [-0.15, 0.84, 1.6, 3.0, 4.0], "optB88-vdW": [-0.44, 0.91, 0.9, 2.4, 3.4], "RPBE": [-0.33, 0.98, 0.2, 1.8, 3.0], "bonds_at_the_saddle": "H–H 1.11 Å", "log10_prefactor": 10.4}], "chd*": [{"step": "chd* → cyclo[CH2CHCHCHCHCH]* + H*", "rev-vdW-DF2": [0.14, 1.09, 3.0, 4.9, 6.2], "r²SCAN+rVV10": [0.38, 1.2, 1.8, 3.9, 5.4], "optB88-vdW": [0.06, 1.07, 3.3, 5.1, 6.4], "RPBE": [0.17, 1.1, 2.9, 4.8, 6.1], "bonds_at_the_saddle": "C–H 1.85 Å", "log10_prefactor": 14.5}, {"step": "chd* → chd(g)", "values": "as above"}], "C6H6*": [{"step": "C6H6* → C6H6(g)", "values": "as above"}, {"step": "C6H6* → cyclo[CCHCHCHCHCH]* + H*", "rev-vdW-DF2": [0.67, 1.88, -4.6, -1.3, 1.1], "r²SCAN+rVV10": [0.73, 1.79, -3.6, -0.4, 1.8], "optB88-vdW": [0.53, 1.91, -4.9, -1.5, 0.9], "RPBE": [0.16, 1.55, -1.0, 1.7, 3.6], "bonds_at_the_saddle": "C–H 1.43 Å", "log10_prefactor": 15.3}], "N(CH3)2*": [{"step": "N(CH3)2* → CH3NCH2* + H*", "values": "as above"}]}, "the_precursor_alone": {"about": "One dose and purge of the precursor on the clean face at 400 °C, in rev-vdW-DF2's simulation.", "gases_given_off_less_taken_up_per_nm2": {"H2(g)": 0.89, "Ru(C6H6)(chd)(g)": -0.85, "C6H6(g)": 0.54}, "left_on_each_nm2": {"Ru(cyclo[CH2CHCHCHCHCH])*": 0.76, "cyclo[CCCCHCHCH]*": 0.2, "cyclo[CCCHCHCHCH]*": 0.13, "Ru(C6H6)*": 0.066}, "one_of_its_routes": "Ru(C6H6)(chd)(g) → Ru(cyclo[CH2CHCHCHCHCH])* + C6H6(g) + 1/2 H2(g)", "steps": [{"step": "Ru(C6H6)(chd)(g) → Ru(C6H6)(chd)*", "values": "as above"}, {"step": "Ru(C6H6)(chd)* → Ru(cyclo[CCHCHCHCHCH])(chd)* + H*", "values": "as above"}, {"step": "Ru(cyclo[CCHCHCHCHCH])(chd)* → Ru(chd)* + cyclo[CCHCHCHCHCH]*", "values": "as above"}, {"step": "Ru(chd)* → Ru(cyclo[CH2CHCHCHCHCH])* + H*", "values": "as above"}, {"step": "cyclo[CCHCHCHCHCH]* + H* → C6H6*", "values": "as above"}, {"step": "C6H6* → C6H6(g)", "values": "as above"}, {"step": "2 H* → H2*", "times": "1/2", "values": "as above"}, {"step": "H2* → H2(g)", "times": "1/2", "values": "as above"}]}, "by_thermodynamics": {"about": "Each reactant's most favourable overall reaction by itself or with the film, whatever its rate, among the calculated solids and this network's gases, by rev-vdW-DF2's free energy at 300 °C.", "Ru(C6H6)(chd)": {"reaction": "Ru(C6H6)(chd)(g) → Ru(s) + 17/2 C(s) + 7/2 CH4(g)", "electronic energy, and free energy at 200, 300 and 400 °C with each gas at 1 bar, in eV": {"rev-vdW-DF2": [-5.39, -7.0, -7.3, -7.58], "r²SCAN+rVV10": [-5.57, -7.17, -7.47, -7.75], "optB88-vdW": [-5.54, -7.15, -7.45, -7.73], "RPBE": [-4.44, -6.05, -6.35, -6.63]}, "agreement": "The functionals agree on the sign at 300 °C, where they differ by up to 1.12 eV, or 16% of its mean size."}, "Al(N(CH3)2)3": {"reaction": "4 RuAl(s) + [Al(N(CH3)2)3]2(g) → 6 AlN(s) + 4 Ru(s) + 3 C(s) + 9 CH4(g)", "electronic energy, and free energy at 200, 300 and 400 °C with each gas at 1 bar, in eV": {"rev-vdW-DF2": [-13.65, -18.98, -19.92, -20.84], "r²SCAN+rVV10": [-14.42, -19.75, -20.69, -21.61], "optB88-vdW": [-14.43, -19.76, -20.7, -21.62], "RPBE": [-12.83, -18.16, -19.1, -20.02]}, "agreement": "The functionals agree on the sign at 300 °C, where they differ by up to 1.60 eV, or 8% of its mean size."}, "H2": "none"}, "decomposition_in_the_gas": {"method": "Single points in Gaussian bases in our DFT code, on PBE0-D3(BJ) structures, for the single steps that a search with the learned potential OrbMol-v2 found likeliest. Saddles have transition-state theory's rates, and bonds that break without one a ceiling, from rejoining at every collision. The rates are for 10 Pa of the vapour in 100 Pa of N2, and are forward ones alone, so less is lost where the products rejoin. Surfaces, chains and routes of several steps aren't counted, and can be far faster. Against 5 measured rates of silanes' and aluminium alkyls' eliminations at high pressure, the rates were off by a mean factor of 18.1 in ωB97M-V, 19.8 in PBE0-D3(BJ) and 86.0 in r²SCAN-D4. As free-energy barriers, in ωB97M-V, 8 differences between them of over 0.2 eV (0.68 on average) were 29% off, and 100% had the right sign. So ωB97M-V missed our pass mark (tenfold, with differences under 50% off and 85% right in sign). No transition metal's rate was checked, nor the slowing at low pressure. These rates aren't in the simulation.", "Ru(C6H6)(chd)": {"fastest_at_400_°C": "Ru(C6H6)(chd) → Ru(chd) + C6H6", "doubts": ["A cyclic diene can pass its hydrogens to the metal and on to another ligand, or lose them as H2, in several steps, which the total lacks.", "Some of these results are doubtful; see the notes after them."], "log10 of a ceiling on the calculated channels' forward rate per second at 200, 300 and 400 °C": {"ωB97M-V": [-14.0, -8.3, -4.3], "PBE0-D3(BJ)": [-14.0, -8.3, -4.3], "r²SCAN-D4": [-15.0, -9.1, -5.0], "ωB97M(2)": [-20.2, -13.4, -8.6], "CCSD(T)": [-17.6, -11.3, -6.8]}, "notes_on_the_results": {"doubts": ["ωB97M-V's energy of Ru(C6H6)(chd) → Ru(chd) + C6H6 is 33 kJ/mol below CCSD(T)'s 338 (both electronic), so the main value is unsure.", "The energy of Ru(C6H6)(chd) → Ru(chd) + C6H6 by ωB97M(2) lies 47 kJ/mol outside the other functionals' 305 to 314 (all electronic). Either side may be wrong."]}}, "Al(N(CH3)2)3": {"fastest_at_400_°C": "Al(N(CH3)2)3 → AlH(N(CH3)2)2 + CH3NCH2", "doubts": ["These are the rates of the route through single Al(N(CH3)2)3 alone, and neither the vapour's rate nor a ceiling on it: at 300 °C it's mostly oligomers, which may decompose far faster by themselves.", "Some of these results are doubtful; see the notes after them."], "log10 of the calculated channels' forward rate per second at 200, 300 and 400 °C": {"ωB97M-V": [-10.5, -5.0, -1.2], "PBE0-D3(BJ)": [-9.6, -4.3, -0.5], "r²SCAN-D4": [-8.3, -3.2, 0.4], "ωB97M(2)": [-10.5, -5.0, -1.2], "CCSD(T)": [-10.8, -5.3, -1.4]}, "notes_on_the_results": {"doubts": ["The splitting of Al2(N(CH3)2)6 isn't counted as decomposition. In ωB97M-V, under 0.1% of the formula units in 10 Pa are single Al(N(CH3)2)3 at 100 °C, and 16.8% at 400 °C. The total lacks their reactions with each other, and the oligomers' own channels."]}}, "H2": {"fastest_at_400_°C": "H2 → 2 H", "log10 of a ceiling on the calculated channels' forward rate per second at 200, 300 and 400 °C": {"ωB97M-V": [-39.8, -31.6, -25.8], "PBE0-D3(BJ)": [-38.0, -30.1, -24.5], "r²SCAN-D4": [-39.4, -31.3, -25.6], "ωB97M(2)": [-39.8, -31.6, -25.8], "CCSD(T)": [-40.2, -31.9, -26.1]}}}}, "simulated_growth": {"about": "Simulated every 25 °C. Growth is the metal's atoms a nm² in the last cycle, and counts from 0.15. It's unlimited, as in chemical vapour deposition, if it's over 30 or if a dose of the precursor by itself still deposits over a quarter as much after 200 to 1,900 s of it, on the shared steps, which lack any traps or routes that this cycle's add. That deposit may then still be changing, by tenfold or more. What one reactant deposits otherwise is named at about that share, and etching is a net loss of the metal. Such rates assume an endless supply of gas. Self-limited growth needn't be saturated, since the cycle may clear the residues that stop a reactant by itself. A window is where growth is self-limited, the metal's share of the deposit is within 9 at.% of the film's, the precursor doesn't go on depositing with its residues, and no foreign solid is named. One is named only if it's favoured at the end of every dose (in unlimited growth, of the precursor's), among the elements and the incomplete set of compounds, nearly all binary, that were calculated. The face also has to hold over one atom a nm² of each of its foreign elements, even if only in whole ligands, so a solid may be favoured within a window too. Of several, the one that gains most for each of its atoms is named, though another may be more stable. All four functionals put every checked deposition from a halide, a carbonyl or RuO4 too far uphill, by about half of its enthalpy's mean size, so a lack of growth, or etching, may be false even where they agree.", "doubt": "Any metal from the precursor by itself grows at this compound face's rates, though it would soon cover the face, so such growth may be false. The precursor's carbon has no sink in the model's main runs, so any that stays shuts the face, and limits the growth by assumption. A lack of deposition by the precursor alone, or a window's upper end, is therefore no sign that it's stable. In the other limit, if its carbon can also become graphite with no barrier, which may be too easy, the precursor alone first goes on depositing at 475 °C in rev-vdW-DF2. Only bare C atoms and chains become graphite, so any other fragments can jam the face, and delay that by over 100 K. No calculated solid limits how fast AlH3 can leave, so that volatility is assumed.", "rev-vdW-DF2": {"outcomes": {"50 to 150 °C": "no growth of RuAl, with solid C favoured", "175 °C": "no growth of RuAl, with solid AlN favoured", "200 to 225 °C": "no growth of RuAl, with solid AlN favoured; the co-reactant by itself, from the clean face, goes on depositing its own metal", "250 °C": "the cycles deposit an excess of the co-reactant's metal, with solid AlN favoured; the co-reactant by itself, from the clean face, goes on depositing its own metal", "275 to 350 °C": "the cycles deposit an excess of the co-reactant's metal, with solid C favoured; the co-reactant by itself, from the clean face, goes on depositing its own metal", "375 to 400 °C": "the cycles deposit an excess of the co-reactant's metal, off the film's composition, with solid C favoured; the co-reactant by itself, from the clean face, goes on depositing its own metal", "425 to 600 °C": "the cycles deposit an excess of the co-reactant's metal, off the film's composition; the co-reactant by itself, from the clean face, goes on depositing its own metal", "625 to 650 °C": "unlimited growth, off the film's composition, with solid C favoured; the co-reactant by itself, from the clean face, goes on depositing its own metal"}, "°C": [100, 150, 200, 250, 300, 350, 400], "Ru in a cycle": [0, 0, 0, 0, 0.0054, 0.043, 0.56], "Al in a cycle": [0, 0.069, 0.12, 2.9, 66, 860, 8400], "Ru from the precursor alone, with no sink for its carbon": [0, 0, 0, 0, 0, 0, 0.012], "Ru from the precursor alone, if its residues can form solids, and its carbon graphite, with no barrier": [0, 0, 0, 0, 0, 0, 0.015], "atoms from Al(N(CH3)2)3 alone, in one dose after a long exposure of the clean face": [0, 0.089, 0.17, 2.7, 70, 950, 9800], "still_changing_in_the_last_cycle": "175 °C", "C left in broken ligands by its first dose": [5.5, 5.1, 3.8, 1.8, 1.6, 1.7, 1.9], "at_225_°C_where_the_cycles_give_no_growth": {"left_on_each_nm2": {"Al*": 7.7, "CH3*": 3.6, "AlH(N(CH3)2)2*": 1.5, "Ru(cyclo[CH2CHCHCHCHCH])*": 0.91}, "most_limiting_step": "Ru(chd)* → Ru* + chd*, in the dose and purge of H2. Its barrier on the bare face is 1.69 eV. Made ten times faster both ways, it raises the growth a few cycles later from 0.00031 to 0.0031, the most of 3 tried that pile up no residue. Over the last 20 of 200 more cycles the mean growth is 0.0021 with that haste, and 0.00033 without. It makes a bare adatom, which real growth may not need."}}, "r²SCAN+rVV10": {"outcomes": {"50 to 200 °C": "no growth of RuAl, with solid C favoured", "225 °C": "no growth of RuAl, with solid AlN favoured", "250 °C": "no growth of RuAl, with solid AlN favoured; the co-reactant by itself, from the clean face, goes on depositing its own metal", "275 °C": "no growth of RuAl, with solid AlN favoured", "300 to 475 °C": "the cycles deposit an excess of the co-reactant's metal, with solid AlN favoured; the co-reactant by itself, from the clean face, goes on depositing its own metal", "500 to 650 °C": "the cycles deposit an excess of the co-reactant's metal, off the film's composition; the co-reactant by itself, from the clean face, goes on depositing its own metal"}, "°C": [100, 150, 200, 250, 300, 350, 400], "Ru in a cycle": [0, 0, 0, 0, 0, 0, 0.0094], "Al in a cycle": [0, 0, 0.046, 0, 3.2, 12, 240], "Ru from the precursor alone, with no sink for its carbon": [0, 0, 0, 0, 0, 0, 0], "Ru from the precursor alone, if its residues can form solids, and its carbon graphite, with no barrier": [0, 0, 0, 0, 0, 0, 0], "atoms from Al(N(CH3)2)3 alone, in one dose after a long exposure of the clean face": [0, 0, 0.0085, 0.2, 0.83, 71, 640], "still_changing_in_the_last_cycle": "275 to 400 °C", "C left in broken ligands by its first dose": [0.32, 0.39, 0.44, 0.19, 0.015, 0.034, 0.13], "at_275_°C_where_the_cycles_give_no_growth": {"left_on_each_nm2": {"N*": 11, "Al*": 5.7, "Ru(cyclo[CH2CHCHCHCHCH])*": 1.1, "CH3*": 0.17}, "most_limiting_step": "The face is still slowly filling with C, of which the doses remove less than they bring."}}, "optB88-vdW": {"outcomes": {"50 to 150 °C": "no growth of RuAl, with solid C favoured", "175 to 200 °C": "no growth of RuAl, with solid AlN favoured", "225 °C": "no growth of RuAl, with solid AlN favoured; the co-reactant by itself, from the clean face, goes on depositing its own metal", "250 to 275 °C": "the cycles deposit an excess of the co-reactant's metal, with solid AlN favoured; the co-reactant by itself, from the clean face, goes on depositing its own metal", "300 to 350 °C": "the cycles deposit an excess of the co-reactant's metal, with solid C favoured; the co-reactant by itself, from the clean face, goes on depositing its own metal", "375 to 400 °C": "the cycles deposit an excess of the co-reactant's metal, off the film's composition, with solid C favoured; the co-reactant by itself, from the clean face, goes on depositing its own metal", "425 to 550 °C": "the cycles deposit an excess of the co-reactant's metal, off the film's composition; the co-reactant by itself, from the clean face, goes on depositing its own metal", "575 to 600 °C": "the cycles deposit an excess of the co-reactant's metal, off the film's composition; a dose converts or removes nearly all of the main solid within reach, so the amounts may depend on that assumed depth; the co-reactant by itself, from the clean face, goes on depositing its own metal", "625 to 650 °C": "unlimited growth, off the film's composition, with solid C favoured; a dose converts or removes nearly all of the main solid within reach, so the amounts may depend on that assumed depth; the co-reactant by itself, from the clean face, goes on depositing its own metal"}, "°C": [100, 150, 200, 250, 300, 350, 400], "Ru in a cycle": [0, 0, 0, 0, 0.013, 0.083, 0.94], "Al in a cycle": [0, 0.023, 0.018, 1.2, 33, 460, 4100], "Ru from the precursor alone, with no sink for its carbon": [0, 0, 0, 0, 0.0071, 0.025, 0.014], "Ru from the precursor alone, if its residues can form solids, and its carbon graphite, with no barrier": [0, 0, 0, 0, 0.0071, 0.025, 0.021], "atoms from Al(N(CH3)2)3 alone, in one dose after a long exposure of the clean face": [0, 0.016, 0.049, 1.1, 32, 450, 4200], "still_changing_in_the_last_cycle": "175 to 200 °C", "C left in broken ligands by its first dose": [8.7, 8.3, 7.6, 5.8, 4.9, 4.9, 5.0], "at_225_°C_where_the_cycles_give_no_growth": {"left_on_each_nm2": {"Al*": 8.6, "CH3*": 3.4, "AlH(N(CH3)2)2*": 1.9, "Ru(cyclo[CH2CHCHCHCHCH])*": 0.96}, "most_limiting_step": "None was confirmed. Making Ru(chd)* → Ru* + chd* ten times faster both ways raises the growth a few cycles later from 0.0034 to 0.036, the most of 41 tried that pile up no residue, but that gain fades. Over the last 20 of 200 more cycles the mean growth is 0.00013 with that haste, and 0.0019 without. No other step was followed so long."}}, "RPBE": {"outcomes": {"50 to 150 °C": "no growth of RuAl, with solid C favoured", "175 to 225 °C": "no growth of RuAl; the co-reactant by itself, from the clean face, goes on depositing its own metal", "250 to 650 °C": "the cycles deposit an excess of the co-reactant's metal; the co-reactant by itself, from the clean face, goes on depositing its own metal"}, "°C": [100, 150, 200, 250, 300, 350, 400], "Ru in a cycle": [0, 0, 0, 0, 0, 0, 0], "Al in a cycle": [0, 0.048, 0.22, 1.4, 11, 39, 39], "Ru from the precursor alone, with no sink for its carbon": [0, 0, 0, 0, 0, 0, 0], "Ru from the precursor alone, if its residues can form solids, and its carbon graphite, with no barrier": [0, 0, 0, 0, 0, 0, 0], "atoms from Al(N(CH3)2)3 alone, in one dose after a long exposure of the clean face": [0, 0.043, 0.2, 1.3, 11, 39, 39], "still_changing_in_the_last_cycle": "150 to 200 °C", "C left in broken ligands by its first dose": [0, 0, 0, 0, 0, 0, 0], "at_225_°C_where_the_cycles_give_no_growth": {"left_on_each_nm2": {"Al*": 5.4, "H*": 0.38}}}, "rev-vdW-DF2, if every adsorbate crowds every other": {"50 °C": "no growth of RuAl", "75 to 175 °C": "no growth of RuAl, with solid C favoured", "200 to 225 °C": "no growth of RuAl, with solid AlN favoured", "250 to 275 °C": "no growth of RuAl, with solid C favoured; the co-reactant by itself, from the clean face, goes on depositing its own metal", "300 to 375 °C": "the cycles deposit an excess of the co-reactant's metal, with solid C favoured; the co-reactant by itself, from the clean face, goes on depositing its own metal", "400 to 650 °C": "the cycles deposit an excess of the co-reactant's metal; the co-reactant by itself, from the clean face, goes on depositing its own metal"}}, "one_simulated_cycle": {"about": "Cycle 100 of rev-vdW-DF2's simulation at 375 °C, on each nm². Only the largest amounts are given.", "doses": [{"dose": "Ru(C6H6)(chd)", "gases_given_off_less_taken_up": {"H2(g)": 0.28, "Ru(C6H6)(chd)(g)": -0.2, "CH3(g)": 0.13, "C6H6(g)": 0.093, "CH4(g)": 0.069, "C2H2(g)": 0.012, "C2H4(g)": 0.01}, "left_after_its_purge": {"Al*": 8.4, "CH3*": 0.6, "Ru(cyclo[CH2CHCHCHCHCH])*": 0.56, "Ru(C6H6)*": 0.21, "cyclo[CCCHCHCHCH]*": 0.087}, "change_in_solids": {}}, {"dose": "Al(N(CH3)2)3", "gases_given_off_less_taken_up": {"CH3NCH2(g)": 190000, "AlH(N(CH3)2)2(g)": 180000, "[Al(N(CH3)2)3]2(g)": -84000, "Al(N(CH3)2)3(g)": -21000, "AlH2(N(CH3)2)(g)": 4400, "HN(CH3)2(g)": 3800, "CH2NH(g)": 260}, "left_after_its_purge": {"Al*": 8.5, "CH3*": 2.3, "Ru(cyclo[CH2CHCHCHCHCH])*": 0.39, "Ru(C6H6)*": 0.2}, "change_in_solids": {"Al(s)": 2600, "RuAl6(s)": 0.096}}, {"dose": "H2", "gases_given_off_less_taken_up": {"CH3(g)": 0.68, "CH4(g)": 0.4, "C2H4(g)": 0.069, "H2(g)": 0.055, "C2H2(g)": 0.043, "C6H6(g)": 0.037}, "left_after_its_purge": {"Al*": 8.5, "CH3*": 0.87, "Ru(cyclo[CH2CHCHCHCHCH])*": 0.38, "Ru(C6H6)*": 0.2}, "change_in_solids": {"Al(s)": -0.091}}]}, "simulated_window_up_to_400_°C": {"rev-vdW-DF2": "none", "r²SCAN+rVV10": "none", "optB88-vdW": "none", "RPBE": "none", "agreement": "No functional has one.", "rev-vdW-DF2, if every adsorbate crowds every other": "none"}}